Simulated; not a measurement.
{"formula": "CuAl7", "space_group": "Fm-3m", "property": "Bader charges", "method": {"name": "r²SCAN, with Bader's analysis of the density", "program": "our DFT code", "known_error": "In our tests on over 100 crystals, our DFT code's and VASP's mean charges of an element differed by 0.01 e in the median, and by about 0.3 e at most, in perchlorates, where our DFT code's match a calculation with all the electrons."}, "notes": ["Sites are numbered by element in the order of the structure's list, and are given only where an element's atoms differ by 0.05 e or more.", "A Bader charge is not an oxidation state: in a salt it's usually smaller, and in an alloy it also counts how the atoms share the space.", "Our own script averages the atoms' charges, and gives any maximum of the density on a bond between two like atoms of a non-metal or metalloid to those atoms.", "Electrons between the atoms, as in an electride, count as an atom's unless the density has a maximum there."], "structure": {"cell": {"a": 7.876}, "sites": [["Cu", "4a", 0, 0, 0], ["Al", "4b", 0.5, 0.5, 0.5], ["Al", "24d", 0, 0.25, 0.25]], "relaxed_in": "r²SCAN", "starting_structure": "a calculated one from the Alexandria database"}, "values": {"mean_charges_e": {"Cu": -0.86, "Al": 0.12}, "charges_of_unlike_sites_e": {"Al1": 0.03, "Al2": 0.14}, "mean_basin_volumes_Å3": {"Cu": 17.3, "Al": 15.0}}, "ground_state": {"method": "r²SCAN", "program": "our DFT code", "energy_above_hull_meV_per_atom": 67, "magnetic_order": "none"}, "run_times": {"this_property": ["Our DFT code, r²SCAN single point with Bader charges (8 atoms, 9×9×9 k-mesh): 11 s on 4 vCPUs (AMD EPYC)."]}}